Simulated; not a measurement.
{"formula": "GeSb4S7", "space_group": "P-3m1", "property": "infrared spectrum", "method": {"name": "r²SCAN+rVV10, from the harmonic vibrations at Γ and the Born charges, with the response to a field in r²SCAN", "program": "dft", "known_error": "In our tests of r²SCAN on 200 measured infrared and Raman lines of 41 crystals, half of the frequencies were within 1.6% and nine in ten within 7%, soft ones worst, but no intensity was compared with a measurement."}, "notes": ["By symmetry, the optical modes are 5A1g + 5Eg, seen in Raman spectra alone; and 6A2u + 6Eu, seen in infrared spectra alone.", "Only a few kinds of bond are examined in naming a mode's motion, so it may also stretch others.", "The lines are at their harmonic, transverse frequencies, and a negative one is imaginary. Stability away from Γ wasn't calculated. Intensities are areas, averaged over directions and for a mole of the formula as it's written. A relative one has the largest as 100, and is null where symmetry forbids the line. Brackets give the direction of the field that is absorbed. Only the main shares of the kinetic energy are given.", "The values leave out spin–orbit coupling.", "The remaining notes are on the crystal's structure and ground state.", "Without spin–orbit coupling, a narrow gap in r²SCAN+rVV10 of a compound of Sb, Te, Hg or Tl can be too wide as well as too narrow."], "caution": "Some of these results are doubtful; see the notes after them.", "values": {"infrared_active_lines": 12, "strongest_line_cm-1": null, "as_calculated_for_the_unstable_structure": {"strongest_line_cm-1": null, "its_intensity_km_per_mol": null, "total_intensity_km_per_mol": 15813, "highest_polar_longitudinal_frequency_cm-1": 282, "lines": [{"frequency_cm-1": -43, "symmetry": "Eu (⊥ c)", "relative_intensity": 100, "raman_active": false, "kinetic_energy": "S 46%, Ge 43%"}, {"frequency_cm-1": 21, "symmetry": "Eu (⊥ c)", "relative_intensity": 10, "raman_active": false, "kinetic_energy": "Sb 68%, S 31%"}, {"frequency_cm-1": 32, "symmetry": "A2u (∥ c)", "relative_intensity": 0, "raman_active": false, "kinetic_energy": "Sb 64%, S 28%"}, {"frequency_cm-1": 38, "symmetry": "Eg", "relative_intensity": null, "raman_active": true, "kinetic_energy": "Sb 91%"}, {"frequency_cm-1": 51, "symmetry": "Eg", "relative_intensity": null, "raman_active": true, "kinetic_energy": "Sb 92%"}, {"frequency_cm-1": 72, "symmetry": "Eu (⊥ c)", "relative_intensity": 22, "raman_active": false, "kinetic_energy": "Ge 45%, Sb 36%, S 18%"}, {"frequency_cm-1": 72, "symmetry": "A1g", "relative_intensity": null, "raman_active": true, "kinetic_energy": "Sb 75%, S 25%"}, {"frequency_cm-1": 96, "symmetry": "Eu (⊥ c)", "relative_intensity": 31, "raman_active": false, "kinetic_energy": "S 80%, Sb 20%", "motion": "stretches Sb–S"}, {"frequency_cm-1": 103, "symmetry": "A1g", "relative_intensity": null, "raman_active": true, "kinetic_energy": "Sb 76%, S 24%"}, {"frequency_cm-1": 145, "symmetry": "A2u (∥ c)", "relative_intensity": 0, "raman_active": false, "kinetic_energy": "Ge 57%, S 23%, Sb 21%"}, {"frequency_cm-1": 156, "symmetry": "Eg", "relative_intensity": null, "raman_active": true, "kinetic_energy": "S 91%", "motion": "stretches Sb–S"}, {"frequency_cm-1": 193, "symmetry": "Eg", "relative_intensity": null, "raman_active": true, "kinetic_energy": "S 92%", "motion": "stretches Sb–S"}, {"frequency_cm-1": 207, "symmetry": "Eu (⊥ c)", "relative_intensity": 2, "raman_active": false, "kinetic_energy": "S 96%"}, {"frequency_cm-1": 218, "symmetry": "Eu (⊥ c)", "relative_intensity": 0, "raman_active": false, "kinetic_energy": "S 100%", "motion": "stretches Sb–S"}, {"frequency_cm-1": 219, "symmetry": "Eg", "relative_intensity": null, "raman_active": true, "kinetic_energy": "S 99%"}, {"frequency_cm-1": 226, "symmetry": "A2u (∥ c)", "relative_intensity": 9, "raman_active": false, "kinetic_energy": "S 74%, Ge 18%", "motion": "stretches Sb–S"}, {"frequency_cm-1": 249, "symmetry": "A1g", "relative_intensity": null, "raman_active": true, "kinetic_energy": "S 100%", "motion": "stretches Sb–S"}, {"frequency_cm-1": 252, "symmetry": "A2u (∥ c)", "relative_intensity": 0, "raman_active": false, "kinetic_energy": "S 96%", "motion": "stretches Sb–S"}, {"frequency_cm-1": 272, "symmetry": "A2u (∥ c)", "relative_intensity": 1, "raman_active": false, "kinetic_energy": "S 75%, Sb 20%", "motion": "stretches Sb–S"}, {"frequency_cm-1": 282, "symmetry": "A2u (∥ c)", "relative_intensity": 0, "raman_active": false, "kinetic_energy": "S 76%, Sb 24%", "motion": "stretches Sb–S"}, {"frequency_cm-1": 289, "symmetry": "A1g", "relative_intensity": null, "raman_active": true, "kinetic_energy": "S 75%, Sb 25%", "motion": "stretches Sb–S"}, {"frequency_cm-1": 293, "symmetry": "A1g", "relative_intensity": null, "raman_active": true, "kinetic_energy": "S 77%, Sb 23%", "motion": "stretches Sb–S"}]}}, "structure": {"cell": {"a": 3.877, "c": 21.718}, "sites": [["Ge", "1a", 0, 0, 0], ["Sb", "2d", "1/3", "2/3", 0.1544], ["Sb", "2d", "1/3", "2/3", 0.4164], ["S", "1b", 0, 0, 0.5], ["S", "2c", 0, 0, 0.22], ["S", "2d", "1/3", "2/3", 0.6496], ["S", "2d", "1/3", "2/3", 0.9299]], "relaxed_in": "r²SCAN+rVV10", "starting_structure": "a calculated one from the Open Quantum Materials Database"}, "ground_state": {"method": "r²SCAN+rVV10", "program": "dft", "energy_above_hull_meV_per_atom": 87, "magnetic_order": "none"}, "notes_on_the_results": {"notes": ["The mode at 43i cm⁻¹ would give the strongest line if its frequency were real. No line or strength counts as a value, since the structure is unstable.", "The Born charges, as means over directions and each element's atoms, are 4.67 for Ge, 5.60 for Sb and −3.87 for S. A line's dipole needn't follow from the mean Born charges, since their principal values run from 2.23 to 5.88 for Ge, from 2.32 to 7.43 for Sb and from −5.23 to −0.96 for S.", "An imaginary frequency means that in r²SCAN+rVV10 the crystal would distort along that vibration. Moving the atoms along the vibration at 43i cm⁻¹ would lower the space group to Cm or C2, or further, depending on how its components are combined.", "The remaining notes are on the crystal's structure and ground state.", "Another structure of this formula, one built by analogy with a form of SnSb₄S₇, in space group P2_1/m, whose strongest bonds, judged by their lengths, form chains, lies 62 meV per atom below the crystal."]}, "run_times": {"this_property": ["r²SCAN+rVV10 finite-difference Γ-point phonons with their ground state (12 atoms, 200 k-points): 7 s on one H100 GPU.", "r²SCAN DFPT permittivity and Born charges with their ground state (12 atoms, 200 k-points, 338-point k-mesh for the density and further k-points of its own for the field's response): 72 s on 16 vCPUs (AMD EPYC).", "Together these used 19 vCPU-minutes and 7 s of an H100."]}}